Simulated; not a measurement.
{"property": "XPS core-level shifts at a defect", "host": "β-Ga₂O₃", "formula": "Ga2O3", "space_group": "C2/m", "defect": "N on a site of O next to a vacancy of O", "symbol": "N_O–v_O(+1)", "charge": 1, "series": ["Core-level shifts of N in β-Ga₂O₃", "Core-level shifts of the host's atoms around a guest on a site of O next to a vacancy of O in β-Ga₂O₃"], "method": "Every value is calculated by DFT, and not measured, in the plane-wave PAW program VASP 6.6.1. The cell has 170 sites, on a lattice from r²SCAN in our DFT code, with one mean-value k-point, a cutoff of 410 eV, a finer grid for the density than usual and the PAW files Ga_d_GW, N and O. The start is the lowest state of this charge in an earlier search of many sites, shapes and spins, in r²SCAN and HSE06. Its relaxation is in the meta-GGA r²SCAN, as a closed shell. That state's bonds, charges and core levels are used to choose at most three atoms, within 5.5 Å of the defect. On that structure, r²SCAN, the screened hybrid HSE06 and the GGA PBEsol give each one's binding energy as the difference of two total energies (ΔSCF), without and with a whole core hole. Its electron leaves the cell, the valence electrons relax, and the atoms and the other core electrons are held. The hole has no spin, and there is no spin–orbit coupling. Such an energy holds a constant of the PAW file, so only its shift is given, from a reference in the same supercell. Our own code aligns each cell with the perfect one by its far atoms' core levels, and takes out the potential of a charged defect's images, as Kumagai and Oba's point charges (Phys. Rev. B 89, 195205) in the crystal's calculated static permittivity. Bader charges are from critic2, with the smooth valence density summed in the whole density's basins, so they can differ from all-electron ones. The warm-ups start from neutral atoms' density, which in a charged cell draws a harmless warning from VASP's mixer (BRMIX).", "definitions": "A positive shift is to a higher binding energy. It's that between two peaks of one sample, with one Fermi level, in the limit of few defects. A defect that moves the Fermi level also moves all the peaks together, which isn't counted. A charged defect's own potential is counted, with no screening by free carriers or by a nearby defect of the other sign. The initial-state part is from the Kohn–Sham core level in the ground state, and the screening part is the rest, which is negative where the electrons screen the hole better than at the reference. The final state is the one that an SCF with a closed shell reached, and there are no satellites, widths or intensities. Few atoms lie beside a dilute defect, so a shift doesn't show that its peak could be seen. A small v is a vacancy.", "lab_check": "This method missed its lab check, whose mark was a mean miss of 25%. On 36 shifts of a host's atom with one or two known bonds changed, r²SCAN's mean miss was 0.63 eV, or 56% of the measured shifts' mean size (59% in HSE06 and 52% in PBEsol). Of the 34 that were measured at 0.3 eV or more, it gave 33 the right sign and 1 almost no shift, but it gave the smaller shift of Si–H in silicon the wrong sign. All are lines of O, C, Si, Ge or As, so no metal's line was checked, and none was measured at a lone defect in a bulk crystal. They are of the same bond at a surface, at an interface or in a film, where its strain, screening and charge differ. Our shift was too large in 13 of the 14 where our defect was charged (mostly O–H), and too small in 15 of the 22 where it was neutral. On 6 shifts between two forms of a guest, mostly in heavily doped or implanted samples, r²SCAN's mean miss was 2.55 eV (89%), with every sign right. Most of that miss is from two shifts in SiO₂ between forms of opposite charge, which it made about 2.5 times too large.", "known_error": "In our tests in r²SCAN, a cell about twice as large moved 35 shifts at 16 charged defects by a mean 0.02 eV (1.5% of their mean size) and at most 0.08, and 12 shifts at 6 neutral ones by a mean 0.04 eV (6%) and at most 0.15, at a deep defect in silicon. A cutoff of 600 eV with harder PAW files for the light elements moved 20 shifts by a mean 0.01 eV (0.7%). Like atoms' core levels in the perfect cells differ by up to 0.04 eV, and mostly by under 0.01, so a shift of under 0.1 eV means little. Searching 61 defects again, with three times the random moves, found a lower state at 7 of their 183 stable charges (4%).", "lines": [{"line": "N 1s", "atom": "N2", "which": "the defect's own N", "neighbours_in_r²SCAN": "4 Ga at 1.89 to 2.02 Å", "Bader_charge_in_r²SCAN_e": -1.55, "against": "the line of N_O(-1) in the same crystal", "shift_eV": {"r²SCAN": 1.21, "HSE06": 1.24, "PBEsol": 1.17}, "agreement_between_methods": "The three methods agree on the sign. They span 0.07 eV, or 6% of their mean size.", "parts_in_r²SCAN_eV": {"initial_state": 1.31, "screening": -0.1}, "alignment_and_images_included_in_r²SCAN_eV": 0.53, "reference_sites_in_r²SCAN": [{"neighbours": "4 Ga at 1.85 to 1.97 Å", "Bader_charge_e": -1.59}]}, {"line": "Ga 2p", "atom": "Ga8", "which": "the Ga whose bonds the defect changes most, or one of several such, which is on or near a site of its own, 1.9 Å from the nearest part of the defect", "neighbours_in_r²SCAN": "4 O at 1.87 to 2.17 Å and 1 N at 1.94 Å", "Bader_charge_in_r²SCAN_e": 1.87, "against": "the line of Ga on the same kind of site in the perfect crystal", "shift_eV": {"r²SCAN": 0.19, "HSE06": 0.19, "PBEsol": 0.23}, "shift_from_the_mean_line_of_all_its_sites_eV": {"r²SCAN": 0.15, "HSE06": 0.15, "PBEsol": 0.16}, "agreement_between_methods": "The three methods agree on the sign. They span 0.04 eV, or 20% of their mean size.", "parts_in_r²SCAN_eV": {"initial_state": 0.36, "screening": -0.17}, "alignment_and_images_included_in_r²SCAN_eV": 0.24, "reference_sites_in_r²SCAN": [{"share": 0.5, "neighbours": "4 O at 1.84 to 1.87 Å", "Bader_charge_e": 1.91, "shift_from_the_mean_eV": 0.04}, {"is_this_atom's": true, "share": 0.5, "neighbours": "6 O at 1.94 to 2.08 Å", "Bader_charge_e": 2.0, "shift_from_the_mean_eV": -0.04}]}, {"line": "O 1s", "atom": "O10", "which": "the O whose bonds the defect changes most, or one of several such, which is on or near a site of its own, 2.1 Å from the nearest part of the defect", "neighbours_in_r²SCAN": "4 Ga at 1.89 to 2.06 Å", "Bader_charge_in_r²SCAN_e": -1.31, "against": "the line of O on the same kind of site in the perfect crystal", "shift_eV": {"r²SCAN": 0.9, "HSE06": 0.93, "PBEsol": 0.86}, "shift_from_the_mean_line_of_all_its_sites_eV": {"r²SCAN": 0.68, "HSE06": 0.7, "PBEsol": 0.64}, "agreement_between_methods": "The three methods agree on the sign. They span 0.07 eV, or 8% of their mean size.", "parts_in_r²SCAN_eV": {"initial_state": 1.07, "screening": -0.17}, "alignment_and_images_included_in_r²SCAN_eV": 0.22, "reference_sites_in_r²SCAN": [{"share": 0.33, "neighbours": "4 Ga at 1.87 to 2.08 Å", "Bader_charge_e": -1.31, "shift_from_the_mean_eV": 0.1}, {"share": 0.33, "neighbours": "3 Ga at 1.84 to 1.94 Å", "Bader_charge_e": -1.3, "shift_from_the_mean_eV": 0.12}, {"is_this_atom's": true, "share": 0.33, "neighbours": "3 Ga at 1.84 to 1.94 Å", "Bader_charge_e": -1.3, "shift_from_the_mean_eV": -0.22}]}], "structure_in_r²SCAN": {"shape": "One Ga lies between the sites, with 4 O at 1.80 to 2.06 Å. One N lies on a 4-fold site of O, with 4 Ga at 1.89 to 2.02 Å. A 4-fold site of Ga is empty, 1.01 Å from the Ga and 4.06 Å from the N. A 4-fold site of O is empty, 2.86 Å from the Ga and 2.49 Å from the N. The two empty sites are 1.87 Å apart. Those two atoms are 5.01 Å apart. The empty site of Ga is of kind 1 of 2, which has 4 O at 1.84 to 1.87 Å in the perfect crystal. The empty site of O is of kind 1 of 3, which has 4 Ga at 1.87 to 2.08 Å in the perfect crystal. The site of O that holds N is of kind 1 of 3, which has 4 Ga at 1.87 to 2.08 Å in the perfect crystal.", "largest_force_eV_per_Å": 0.03, "triplet_above_the_closed_shell_at_this_structure_and_k_point_eV": 3.38, "nearest_and_most_shifted_atoms": {"columns": "atom, x, y and z (Å from the defect's middle), Bader charge (e), and initial-state shift (eV; Ga 2p, N 1s and O 1s) from its own site in the perfect crystal, or for one of the defect's own atoms from its reference", "rows": ["Ga1 -1.787 -0.349 1.218 +1.88 +0.71", "N2 2.327 1.075 -1.270 -1.55 +1.31", "O3 -0.544 -0.355 2.516 -1.27 +0.45", "O4 -1.919 1.200 0.294 -1.29 +0.36", "O5 -1.919 -1.895 0.284 -1.29 +0.40", "Ga6 3.718 1.133 -2.555 +1.83 +0.00", "Ga7 0.646 1.280 -2.166 +1.87 +0.36", "Ga8 2.458 -0.289 0.102 +1.87 +0.36", "Ga9 2.261 2.620 0.034 +1.95 -0.05", "O10 -3.849 -0.355 1.253 -1.31 +1.07", "Ga11 0.626 -2.042 -2.207 +1.95 +0.68", "O12 0.836 -0.402 -3.159 -1.29 +0.54", "O13 1.876 1.141 1.288 -1.29 +0.06", "O14 2.400 -1.881 -1.374 -1.30 +0.47", "O15 0.361 2.761 -0.649 -1.31 -0.09", "O16 -2.736 1.145 3.269 -1.30 +0.46", "O17 1.927 -1.808 1.161 -1.28 +0.52", "Ga18 -3.804 -0.357 3.140 +1.90 +0.71"]}, "references": {"N_O(-1)": "One N lies on a 4-fold site of O, with 4 Ga at 1.85 to 1.97 Å. The site of O that holds N is of kind 1 of 3, which has 4 Ga at 1.87 to 2.07 Å in the perfect crystal."}, "primitive_cell_Å": ["0.0000 3.0398 0.0000", "-1.3888 0.0000 5.6410", "6.1283 -1.5199 0.0022"], "supercell_matrix": [[-2, -2, -1], [-4, 1, 0], [1, -1, -2]], "nearest_image_Å": 12.6}, "run_times": ["r²SCAN relaxation in VASP, with core levels and a triplet's single point, 2 runs (169 to 170 atoms): 1,278 to 2,111 s each on 16 vCPUs (AMD EPYC).", "r²SCAN relaxation of the perfect cell in VASP, with core levels (170 atoms): 1,010 s on 16 vCPUs (AMD EPYC).", "r²SCAN single point in VASP, and its Bader charges in critic2, 3 runs (169 to 170 atoms): 513 to 822 s each on 16 vCPUs (AMD EPYC).", "r²SCAN single points without a core hole and with each, in VASP, from a semilocal warm-up, 4 runs (169 to 170 atoms): 1,488 to 2,606 s each on 16 vCPUs (AMD EPYC).", "HSE06 single point without a core hole, in VASP, from a semilocal warm-up, 3 runs (169 to 170 atoms): 2,408 to 3,165 s each on 16 vCPUs (AMD EPYC, Intel Xeon).", "HSE06 single point with a core hole, in VASP, from a semilocal warm-up, 9 runs (169 to 170 atoms): 2,048 to 3,771 s each on 16 vCPUs (AMD EPYC, Intel Xeon).", "PBEsol single points without a core hole and with each, in VASP, from a semilocal warm-up, 4 runs (169 to 170 atoms): 427 to 1,453 s each on 16 vCPUs (AMD EPYC, Intel Xeon).", "PBEsol single point without a core hole, in VASP, from a semilocal warm-up (170 atoms): 371 s on 16 vCPUs (AMD EPYC)."]}